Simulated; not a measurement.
{"material": "amorphous SiO₂/largely crystalline HfO₂ with an oxide layer of 50% In and 50% Nb", "family": "dipole layers between amorphous silica and largely crystalline hafnia", "design": {"dopant": "Nb", "codopant": "In", "share": 50}, "added_cations_1e14_per_cm2": {"In": 3.63, "Nb": 3.63}, "method": "Learned potentials made this structure. NEP89 quenched the two films, and PET-MAD relaxed them, and then, with every mass set to 25 u, melted the middle of the stack at 5000 K, held it at 3200 K for 4.5 ps, cooled it to 1400 K in 9 ps and then to 100 K, and relaxed it. r²SCAN at 500 eV (PAW, Γ point, dipole correction) then relaxed it for up to 12 steps, towards 0.12 eV/Å. Atoms tagged 0 stayed where the potentials put them, and those tagged 2 moved as one body. The undoped stacks' and crystalline oxides' values were calculated beforehand in the DFT code, with the same PAW files. A threshold shift is the vacuum step of a blank, which is the same stack with a layer of HfO₂, less this stack's.", "check_against_measurements": "This method missed its check: for six elements, differences between mean shifts were 0.32 V off, where 0.25 was allowed and predicting no change gives 0.44. That supports a large change's direction, and not its size. The other quantities are unchecked. No measured shift was compared for In. No measured shift was compared for Nb.", "limits": "There is no silicon channel, gate metal or fixed charge, and the layer was put at the interface by hand. The potentials have no explicit long-range electrostatics. PET-MAD's energies favour large dipoles more than r²SCAN's do, so it probably exaggerates differences between layers. The slab's free faces can set its gap. The melt's height is fixed by an assumed volume for each oxide, which the added thickness mostly repeats.", "note": "This is one small glass. Its step scatters from glass to glass by 0.6 to 1.2 V, depending on the layer, so only the mean of many is a prediction. A state's shares are as the DFT code divides it among the atoms, and another division would give other shares.", "zero_of_the_shifts": "The blank only adds HfO₂ to HfO₂, which should shift nothing, yet its vacuum step lies 0.26 ± 0.05 V from that of the stack with no layer, for an unknown cause. So the zero of these shifts is unsure by about that much, and those from the blank were mostly more negative than the measured ones. This layer's mean shift is negative from the blank and positive from the stack with no layer, so the calculation doesn't show which way it moves a threshold.", "threshold_shift_of_all_cells_V": {"mean": -0.036, "standard_error": 0.068, "cells": 126, "mean_from_the_stack_with_no_layer": 0.229}, "r2SCAN": {"vacuum_step_hafnia_less_silica_eV": -1.091, "slab_gap_eV": 3.225, "highest_filled_state_shares": {"Si": 0.0, "O": 0.94, "Hf": 0.03, "In": 0.01, "Nb": 0.01}, "lowest_empty_state_shares": {"Si": 0.0, "O": 0.35, "Hf": 0.05, "In": 0.01, "Nb": 0.58}, "threshold_shift_V": -0.93, "largest_force_left_eV_per_angstrom": 0.08, "dopants": {"In": {"effective_coordination_number": 4.47, "oxygen_bond_angstrom": 2.118, "share_of_its_oxygens_on_Si": 0.47, "share_of_its_oxygens_on_Hf": 0.53}, "Nb": {"effective_coordination_number": 4.85, "oxygen_bond_angstrom": 1.928, "share_of_its_oxygens_on_Si": 0.21, "share_of_its_oxygens_on_Hf": 0.68}}, "Si_O_Si_bridges": 42, "oxygens_on_one_Si": 12, "O_O_bonds": 0}, "structure_from_the_learned_potentials": {"cell_angstrom": [10.5, 10.5, 29.0], "elements": "Si O O Si O O Si O O O O O O O O O O O Si Si O Si O O O O Si Si O O Si O O Si Si O Si O Si Si O O O O Si Si O O O O O O O Si Si O O O Si Si Si O O Si O O O Si O O O Si O Hf Hf O Hf O O O Hf O O Hf O O O O O O Hf Hf Hf O O O O Hf O Hf Hf O O Hf Hf O O Hf O Hf Hf O Hf O Hf O Hf O O O O O Hf O O Hf O O O Hf O O O O O O O O O O O Hf O Hf O O O O In O O O Nb Nb Nb O O O O O O O O Nb In In In O", "tags": "110110010111001001101111011001000100010100000111100100100011011010001010111222122112212221121211222211121221122221121111221122121121211221221112111111111111111111111111", "positions_angstrom": [[3.847, 9.562, 11.387], [3.389, 6.83, 9.483], [6.627, 9.704, 5.222], [6.749, 10.456, 11.357], [4.068, 6.623, 13.673], [6.718, 4.893, 7.416], [4.509, 2.993, 8.129], [5.884, 2.96, 9.02], [7.6, 8.615, 7.514], [9.736, 2.104, 9.987], [3.204, 2.239, 17.016], [6.908, 9.926, 9.821], [5.556, 5.339, 5.079], [1.045, 4.351, 5.739], [1.203, 8.392, 10.064], [8.348, 3.036, 8.079], [1.243, 9.675, 5.353], [7.617, 4.696, 10.085], [9.674, 6.822, 13.186], [0.204, 8.68, 6.129], [3.216, 8.071, 11.593], [9.68, 3.888, 13.726], [5.387, 9.758, 11.886], [9.339, 9.492, 9.619], [4.457, 6.346, 7.198], [6.163, 5.766, 15.439], [2.247, 7.248, 10.566], [7.862, 9.688, 6.299], [9.864, 2.401, 6.042], [9.077, 6.302, 11.72], [4.021, 10.445, 8.238], [7.293, 3.114, 5.631], [2.915, 6.08, 5.106], [0.75, 2.2, 9.487], [3.371, 5.82, 8.261], [4.822, 3.277, 6.549], [7.117, 3.914, 8.66], [1.047, 0.561, 9.329], [1.555, 5.878, 5.995], [7.73, 6.289, 10.839], [3.652, 4.265, 8.678], [3.831, 10.454, 5.118], [1.917, 5.953, 7.576], [3.85, 1.557, 8.328], [6.113, 4.17, 6.077], [1.443, 4.305, 11.631], [7.774, 7.322, 9.624], [4.221, 2.061, 13.294], [8.306, 3.094, 13.318], [1.891, 1.73, 5.971], [5.171, 9.845, 7.257], [1.642, 3.069, 10.567], [8.015, 0.734, 6.787], [0.844, 2.901, 6.476], [3.196, 0.867, 13.767], [9.223, 9.119, 5.621], [2.683, 10.059, 7.403], [0.941, 3.118, 8.089], [0.416, 9.533, 9.22], [7.929, 8.857, 9.116], [2.395, 0.167, 5.916], [1.54, 5.793, 10.894], [6.742, 1.62, 11.531], [8.362, 2.306, 6.608], [2.988, 10.485, 12.39], [4.749, 7.971, 5.199], [0.517, 7.113, 5.738], [4.431, 6.442, 5.584], [3.919, 9.91, 9.768], [0.293, 8.938, 7.736], [2.319, 4.386, 12.95], [5.069, 9.499, 5.658], [0.063, 0.374, 20.239], [8.655, 0.032, 17.498], [6.199, 9.093, 19.828], [3.693, 9.088, 22.102], [4.81, 7.339, 22.391], [6.175, 0.336, 23.863], [0.723, 7.161, 13.121], [3.691, 5.593, 22.102], [4.808, 0.338, 22.388], [0.421, 3.624, 17.635], [1.783, 3.381, 19.673], [7.474, 9.082, 23.492], [3.693, 2.09, 22.1], [2.363, 5.854, 18.861], [8.943, 5.585, 22.103], [6.219, 2.082, 21.905], [8.618, 0.332, 23.913], [3.998, 7.308, 16.477], [3.647, 7.326, 18.391], [2.225, 9.086, 23.495], [0.701, 5.316, 19.727], [3.369, 3.84, 23.915], [9.418, 5.458, 14.156], [5.049, 3.81, 20.32], [8.618, 3.831, 23.912], [4.808, 3.841, 22.388], [8.623, 7.334, 23.919], [7.47, 2.081, 23.489], [6.083, 2.47, 13.503], [5.879, 2.992, 15.498], [9.87, 6.01, 18.113], [2.222, 2.088, 23.49], [5.996, 7.595, 16.435], [0.926, 3.839, 23.864], [8.945, 9.082, 22.102], [0.776, 9.076, 19.721], [7.556, 7.213, 20.032], [10.062, 7.334, 22.394], [10.058, 3.833, 22.389], [0.974, 9.077, 21.911], [7.473, 5.583, 23.492], [5.495, 0.438, 20.142], [5.124, 1.314, 16.337], [3.374, 7.341, 23.921], [0.024, 2.19, 19.322], [8.375, 4.287, 16.383], [3.937, 0.247, 15.104], [8.021, 9.469, 19.205], [6.221, 9.08, 21.907], [6.181, 7.334, 23.865], [6.577, 2.235, 19.697], [5.364, 8.615, 18.103], [6.176, 3.837, 23.863], [2.222, 5.589, 23.494], [10.484, 3.34, 15.007], [0.969, 2.082, 21.907], [8.415, 1.651, 19.01], [6.523, 4.33, 17.012], [6.22, 5.584, 21.906], [2.522, 8.856, 18.973], [0.971, 5.582, 21.909], [9.878, 3.867, 20.276], [1.164, 5.77, 15.838], [3.369, 0.34, 23.913], [8.942, 2.081, 22.099], [10.383, 3.929, 12.218], [0.931, 7.333, 23.87], [0.927, 0.338, 23.864], [10.11, 8.881, 18.093], [6.206, 5.61, 19.767], [4.896, 7.306, 20.222], [10.059, 0.333, 22.389], [7.29, 4.101, 19.05], [6.516, 6.685, 11.813], [0.025, 1.096, 17.523], [10.397, 7.29, 20.234], [3.539, 3.64, 18.639], [6.545, 0.662, 14.322], [4.878, 5.294, 18.156], [5.519, 2.614, 18.01], [8.637, 7.557, 18.465], [7.74, 9.619, 14.217], [10.184, 4.845, 16.508], [7.082, 6.324, 17.789], [1.721, 1.314, 14.216], [8.792, 7.988, 13.816], [8.904, 10.385, 15.409], [7.943, 8.433, 16.898], [7.97, 10.006, 12.328], [6.308, 8.283, 14.559], [6.706, 0.419, 17.109], [5.788, 6.209, 13.572], [1.334, 1.886, 16.096], [8.502, 2.825, 11.281], [2.159, 6.09, 14.103], [5.859, 4.457, 13.063]]}, "structure_after_r2SCAN": {"cell_angstrom": [10.5, 10.5, 29.0], "elements": "Si O O Si O O Si O O O O O O O O O O O Si Si O Si O O O O Si Si O O Si O O Si Si O Si O Si Si O O O O Si Si O O O O O O O Si Si O O O Si Si Si O O Si O O O Si O O O Si O Hf Hf O Hf O O O Hf O O Hf O O O O O O Hf Hf Hf O O O O Hf O Hf Hf O O Hf Hf O O Hf O Hf Hf O Hf O Hf O Hf O O O O O Hf O O Hf O O O Hf O O O O O O O O O O O Hf O Hf O O O O In O O O Nb Nb Nb O O O O O O O O Nb In In In O", "tags": "110110010111001001101111011001000100010100000111100100100011011010001010111222122112212221121211222211121221122221121111221122121121211221221112111111111111111111111111", "positions_angstrom": [[3.727, 9.481, 11.305], [3.334, 6.777, 9.52], [6.627, 9.704, 5.222], [6.639, 10.242, 11.333], [3.937, 6.247, 13.241], [6.718, 4.893, 7.416], [4.509, 2.993, 8.129], [5.883, 2.962, 9.021], [7.6, 8.615, 7.514], [9.718, 2.038, 9.928], [2.819, 1.904, 16.751], [6.825, 9.699, 9.82], [5.556, 5.339, 5.079], [1.045, 4.351, 5.739], [1.131, 8.323, 10.062], [8.348, 3.036, 8.079], [1.243, 9.675, 5.353], [7.659, 4.633, 10.073], [9.601, 6.657, 13.265], [0.204, 8.68, 6.129], [3.115, 8.014, 11.604], [9.517, 3.671, 13.628], [5.237, 9.65, 11.872], [9.312, 9.518, 9.603], [4.457, 6.346, 7.198], [5.81, 5.422, 15.195], [2.166, 7.169, 10.591], [7.862, 9.688, 6.299], [9.864, 2.401, 6.042], [9.103, 6.238, 11.738], [4.021, 10.445, 8.238], [7.293, 3.114, 5.631], [2.915, 6.08, 5.106], [0.747, 2.18, 9.492], [3.371, 5.82, 8.261], [4.822, 3.277, 6.549], [7.117, 3.914, 8.66], [1.064, 0.534, 9.334], [1.555, 5.878, 5.995], [7.806, 6.208, 10.795], [3.652, 4.265, 8.678], [3.831, 10.454, 5.118], [1.917, 5.953, 7.576], [3.85, 1.557, 8.328], [6.113, 4.17, 6.077], [1.341, 4.246, 11.716], [7.945, 7.215, 9.564], [3.977, 1.872, 13.271], [8.171, 2.846, 13.222], [1.891, 1.73, 5.971], [5.171, 9.845, 7.257], [1.604, 3.045, 10.603], [8.015, 0.734, 6.787], [0.844, 2.901, 6.476], [2.882, 0.678, 13.589], [9.223, 9.119, 5.621], [2.683, 10.059, 7.403], [0.941, 3.118, 8.089], [0.401, 9.517, 9.23], [7.954, 8.772, 9.105], [2.395, 0.167, 5.916], [1.47, 5.733, 10.968], [6.658, 1.397, 11.435], [8.362, 2.306, 6.608], [2.763, 10.461, 12.124], [4.749, 7.971, 5.199], [0.517, 7.113, 5.738], [4.431, 6.442, 5.584], [3.891, 9.823, 9.711], [0.293, 8.938, 7.736], [2.065, 4.305, 13.122], [5.069, 9.499, 5.658], [-0.482, -0.077, 20.006], [8.22, -0.306, 17.403], [5.575, 8.676, 19.563], [3.117, 8.66, 21.854], [4.234, 6.912, 22.143], [5.599, -0.091, 23.616], [0.64, 7.004, 13.346], [3.115, 5.165, 21.855], [4.232, -0.09, 22.141], [-0.017, 3.398, 17.603], [1.364, 2.889, 19.524], [6.898, 8.654, 23.244], [3.117, 1.662, 21.853], [1.922, 5.359, 18.718], [8.367, 5.158, 21.855], [5.643, 1.654, 21.657], [8.042, -0.096, 23.666], [3.438, 6.828, 16.028], [3.095, 6.837, 18.034], [1.649, 8.659, 23.248], [0.169, 4.902, 19.471], [2.793, 3.412, 23.667], [9.235, 5.227, 14.118], [4.509, 3.4, 20.055], [8.042, 3.403, 23.665], [4.232, 3.413, 22.141], [8.047, 6.906, 23.672], [6.894, 1.654, 23.242], [5.866, 2.228, 13.325], [5.635, 2.68, 15.297], [9.364, 5.711, 17.926], [1.646, 1.661, 23.243], [5.569, 7.21, 16.173], [0.35, 3.411, 23.617], [8.368, 8.654, 21.854], [0.262, 8.638, 19.505], [6.992, 6.816, 19.846], [9.486, 6.906, 22.146], [9.482, 3.406, 22.142], [0.397, 8.649, 21.664], [6.897, 5.155, 23.244], [4.921, 0.022, 19.878], [4.798, 0.968, 16.038], [2.798, 6.913, 23.674], [-0.339, 1.795, 19.201], [8.015, 3.99, 16.197], [3.553, -0.111, 14.863], [7.42, 9.053, 19.007], [5.645, 8.652, 21.66], [5.605, 6.906, 23.617], [6.075, 1.828, 19.461], [4.77, 8.133, 17.799], [5.6, 3.409, 23.615], [1.646, 5.161, 23.247], [10.25, 3.076, 14.933], [0.393, 1.654, 21.659], [7.916, 1.26, 18.797], [6.171, 3.97, 16.804], [5.644, 5.156, 21.659], [1.96, 8.319, 18.664], [0.395, 5.155, 21.661], [9.384, 3.464, 20.054], [0.841, 5.543, 15.899], [2.792, -0.088, 23.666], [8.366, 1.653, 21.851], [10.245, 3.799, 12.158], [0.355, 6.905, 23.622], [0.351, -0.089, 23.616], [9.564, 8.542, 17.912], [5.659, 5.217, 19.543], [4.308, 6.884, 19.943], [9.482, -0.095, 22.142], [6.796, 3.728, 18.881], [6.51, 6.564, 11.667], [-0.331, 0.776, 17.392], [9.836, 6.886, 20.002], [3.057, 3.249, 18.388], [6.253, 0.389, 14.185], [4.404, 4.919, 17.856], [5.126, 2.216, 17.744], [8.086, 7.189, 18.295], [7.46, 9.32, 14.18], [9.838, 4.569, 16.354], [6.605, 5.962, 17.586], [1.386, 1.088, 13.992], [8.618, 7.756, 13.883], [8.585, 10.149, 15.362], [7.447, 8.06, 16.674], [7.811, 9.727, 12.325], [6.004, 7.952, 14.356], [6.245, -0.034, 16.9], [5.649, 5.907, 13.293], [0.941, 1.495, 15.906], [8.395, 2.644, 11.19], [2.163, 6.034, 14.368], [5.824, 4.163, 12.709]]}, "run_times": ["melt and quench of 2 cells with the learned potential PET-MAD, 64 runs (168 atoms): 4,223 to 6,777 s each on 4 vCPUs (AMD EPYC).", "r²SCAN relaxation, 127 runs (168 atoms): 143 to 1,041 s each on 16 vCPUs (AMD EPYC, Intel Xeon).", "HSE06 single point, 4 runs (168 atoms): 606 to 761 s each on 16 vCPUs (AMD EPYC, Intel Xeon)."]}